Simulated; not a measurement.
{"material": "amorphous SiO₂/largely crystalline HfO₂ with an oxide layer of 75% W and 25% Lu", "family": "dipole layers between amorphous silica and largely crystalline hafnia", "design": {"dopant": "Lu", "codopant": "W", "share": 75}, "added_cations_1e14_per_cm2": {"Lu": 1.81, "W": 5.44}, "method": "Learned potentials made this structure. NEP89 quenched the two films, and PET-MAD relaxed them, and then, with every mass set to 25 u, melted the middle of the stack at 5000 K, held it at 3200 K for 4.5 ps, cooled it to 1400 K in 9 ps and then to 100 K, and relaxed it. r²SCAN at 500 eV (PAW, Γ point, dipole correction) then relaxed it for up to 12 steps, towards 0.12 eV/Å. Atoms tagged 0 stayed where the potentials put them, and those tagged 2 moved as one body. The undoped stacks' and crystalline oxides' values were calculated beforehand in the DFT code, with the same PAW files. A threshold shift is the vacuum step of a blank, which is the same stack with a layer of HfO₂, less this stack's.", "check_against_measurements": "This method missed its check: for six elements, differences between mean shifts were 0.32 V off, where 0.25 was allowed and predicting no change gives 0.44. That supports a large change's direction, and not its size. The other quantities are unchecked. No measured shift was compared for Lu. No measured shift was compared for W.", "limits": "There is no silicon channel, gate metal or fixed charge, and the layer was put at the interface by hand. The potentials have no explicit long-range electrostatics. PET-MAD's energies favour large dipoles more than r²SCAN's do, so it probably exaggerates differences between layers. The slab's free faces can set its gap. The melt's height is fixed by an assumed volume for each oxide, which the added thickness mostly repeats.", "note": "This is one small glass. Its step scatters from glass to glass by 0.6 to 1.2 V, depending on the layer, so only the mean of many is a prediction. A state's shares are as the DFT code divides it among the atoms, and another division would give other shares.", "zero_of_the_shifts": "The blank only adds HfO₂ to HfO₂, which should shift nothing, yet its vacuum step lies 0.26 ± 0.05 V from that of the stack with no layer, for an unknown cause. So the zero of these shifts is unsure by about that much, and those from the blank were mostly more negative than the measured ones. This layer's mean shift is negative from the blank and positive from the stack with no layer, so the calculation doesn't show which way it moves a threshold.", "threshold_shift_of_all_cells_V": {"mean": -0.038, "standard_error": 0.074, "cells": 126, "mean_from_the_stack_with_no_layer": 0.243}, "r2SCAN": {"vacuum_step_hafnia_less_silica_eV": -1.194, "slab_gap_eV": 3.409, "highest_filled_state_shares": {"O": 0.95, "Si": 0.0, "Hf": 0.05, "W": 0.0, "Lu": 0.0}, "lowest_empty_state_shares": {"O": 0.39, "Si": 0.01, "Hf": 0.01, "W": 0.57, "Lu": 0.03}, "threshold_shift_V": -0.326, "largest_force_left_eV_per_angstrom": 0.109, "dopants": {"Lu": {"effective_coordination_number": 4.7, "oxygen_bond_angstrom": 2.162, "share_of_its_oxygens_on_Si": 0.2, "share_of_its_oxygens_on_Hf": 0.1}, "W": {"effective_coordination_number": 4.16, "oxygen_bond_angstrom": 1.809, "share_of_its_oxygens_on_Si": 0.12, "share_of_its_oxygens_on_Hf": 0.32}}, "Si_O_Si_bridges": 46, "oxygens_on_one_Si": 4, "O_O_bonds": 0}, "structure_from_the_learned_potentials": {"cell_angstrom": [10.5, 10.5, 31.0], "elements": "O Si O Si O O O Si O O Si Si O O Si Si O Si O Si O O O O O O Si O O Si Si O Si O O O O O O O O O Si O Si Si Si Si O O O O O O O O Si Si O O O O Si Si O O Si O O O O Si O O Hf O Hf O O O O O O O Hf Hf O Hf O O O O O O O O O O O Hf O Hf O O O Hf Hf O Hf O Hf O O O O Hf O O O O O Hf Hf Hf O Hf O Hf O O O O O Hf Hf O Hf Hf Hf O Hf O Hf O O W O O O O O O O O O W O O O W O W Lu O O O W O O O O W Lu", "tags": "10011010111001110001011000111001110010000001100101111000100010110011111012112111111111122212211122222221211122212221212122211111222121122221112211111111111111111111111111111", "positions_angstrom": [[6.661, 1.696, 12.461], [8.084, 5.656, 6.892], [2.458, 1.23, 8.088], [1.464, 0.934, 12.363], [4.103, 6.127, 10.217], [4.621, 7.228, 5.797], [2.492, 3.169, 10.123], [8.967, 0.831, 7.476], [3.982, 7.438, 12.503], [5.692, 8.185, 10.644], [2.883, 3.395, 11.68], [7.81, 8.662, 7.094], [7.625, 8.585, 8.727], [8.084, 6.562, 10.924], [3.167, 6.402, 11.51], [6.605, 9.21, 9.81], [8.011, 5.58, 8.521], [2.859, 3.557, 6.059], [8.404, 7.239, 6.565], [7.339, 6.734, 14.08], [5.014, 1.647, 7.535], [8.683, 7.332, 14.729], [0.029, 0.652, 13.134], [6.356, 9.006, 6.462], [0.539, 3.223, 8.257], [4.599, 8.04, 8.261], [5.904, 2.756, 11.463], [9.111, 4.478, 10.755], [6.614, 7.529, 12.918], [5.016, 5.669, 6.211], [3.93, 6.607, 8.687], [7.333, 10.199, 10.868], [1.242, 7.396, 9.513], [2.811, 4.96, 12.141], [9.648, 1.973, 6.528], [4.716, 5.544, 7.789], [1.168, 0.741, 10.744], [10.43, 6.488, 9.245], [6.643, 5.344, 6.127], [5.637, 10.237, 9.05], [2.336, 6.854, 8.445], [2.965, 3.714, 7.671], [6.07, 1.26, 8.682], [6.588, 4.211, 11.491], [5.374, 8.247, 12.221], [10.417, 3.417, 6.738], [4.815, 8.59, 6.731], [9.691, 9.801, 12.785], [9.85, 0.458, 8.771], [9.789, 9.547, 11.178], [8.164, 10.07, 13.273], [1.884, 2.489, 12.561], [1.822, 7.157, 11.019], [3.967, 4.629, 5.464], [7.546, 1.38, 8.035], [0.984, 8.976, 9.336], [6.904, 0.096, 12.382], [3.644, 0.997, 6.946], [3.87, 9.921, 6.516], [9.304, 4.615, 6.507], [4.391, 2.9, 11.989], [1.226, 3.705, 5.756], [9.026, 5.829, 9.766], [7.906, 5.11, 11.725], [8.76, 9.914, 6.689], [3.258, 1.998, 5.7], [0.166, 10.219, 9.97], [5.511, 9.795, 12.727], [5.935, 2.233, 9.946], [7.83, 5.347, 13.348], [10.497, 8.571, 13.531], [2.073, 2.758, 8.623], [3.148, 7.537, 19.962], [3.26, 9.076, 23.714], [8.548, 3.727, 20.176], [10.278, 4.943, 19.905], [1.508, 7.962, 23.999], [1.48, 7.677, 21.919], [1.475, 10.37, 21.702], [2.956, 2.121, 19.743], [10.337, 7.733, 19.9], [6.775, 4.946, 19.808], [4.943, 2.419, 21.766], [0.178, 10.287, 19.492], [3.263, 0.969, 21.375], [3.279, 6.181, 21.456], [3.23, 10.016, 19.891], [10.259, 0.049, 25.102], [8.508, 4.147, 25.528], [5.006, 4.146, 25.536], [6.269, 10.311, 19.044], [8.51, 1.341, 25.477], [1.511, 9.401, 25.526], [4.984, 7.691, 21.819], [10.094, 5.286, 15.631], [8.495, 5.152, 21.664], [10.258, 9.077, 23.713], [8.507, 9.399, 25.528], [5.008, 6.59, 25.479], [3.26, 5.296, 25.104], [10.256, 1.3, 23.518], [3.26, 0.046, 25.105], [1.505, 6.591, 25.471], [8.533, 2.381, 21.878], [1.504, 1.342, 25.475], [10.287, 1.067, 21.358], [10.246, 6.309, 21.425], [3.674, 8.303, 15.571], [6.759, 0.047, 25.105], [3.261, 3.827, 23.714], [8.507, 2.711, 24.002], [5.136, 10.388, 21.451], [6.754, 3.828, 23.715], [3.26, 1.3, 23.522], [5.009, 9.398, 25.532], [1.437, 3.753, 20.231], [6.753, 6.55, 23.523], [0.004, 5.762, 12.834], [6.756, 9.078, 23.712], [1.524, 2.413, 21.855], [10.258, 6.549, 23.518], [8.507, 7.962, 24.002], [6.757, 5.296, 25.106], [1.578, 8.882, 20.313], [5.102, 5.189, 21.685], [8.593, 8.785, 19.87], [6.822, 7.849, 19.972], [4.888, 8.791, 20.084], [1.511, 4.149, 25.528], [3.26, 6.55, 23.521], [5.012, 1.341, 25.481], [6.835, 2.428, 19.937], [8.51, 6.588, 25.472], [5.139, 3.758, 20.163], [6.806, 6.339, 21.394], [10.26, 3.825, 23.713], [5.008, 7.96, 24.003], [1.51, 2.711, 24.001], [10.259, 5.297, 25.101], [8.831, 3.712, 18.062], [6.768, 1.096, 21.383], [8.844, 9.438, 17.956], [5.008, 2.71, 24.005], [6.757, 1.302, 23.521], [4.081, 0.471, 17.376], [10.309, 10.496, 17.517], [4.4, 5.735, 16.628], [6.265, 6.805, 15.279], [1.585, 7.003, 14.737], [3.288, 4.691, 20.054], [8.463, 10.422, 21.049], [4.929, 8.014, 18.102], [4.616, 3.184, 18.214], [1.723, 3.682, 18.074], [2.468, 10.38, 13.022], [4.929, 7.424, 16.423], [0.619, 9.505, 16.256], [6.376, 1.711, 16.556], [10.248, 2.43, 19.958], [2.804, 2.33, 17.727], [6.092, 9.33, 16.209], [8.7, 4.993, 16.855], [5.26, 3.672, 16.327], [1.547, 1.034, 17.614], [1.481, 5.171, 21.731], [3.352, 2.722, 16.05], [5.812, 0.203, 17.302], [9.495, 1.301, 16.791], [8.568, 7.697, 21.825], [8.397, 6.447, 17.717], [7.227, 4.526, 15.98], [10.419, 6.632, 14.281], [1.934, 9.139, 14.591]]}, "structure_after_r2SCAN": {"cell_angstrom": [10.5, 10.5, 31.0], "elements": "O Si O Si O O O Si O O Si Si O O Si Si O Si O Si O O O O O O Si O O Si Si O Si O O O O O O O O O Si O Si Si Si Si O O O O O O O O Si Si O O O O Si Si O O Si O O O O Si O O Hf O Hf O O O O O O O Hf Hf O Hf O O O O O O O O O O O Hf O Hf O O O Hf Hf O Hf O Hf O O O O Hf O O O O O Hf Hf Hf O Hf O Hf O O O O O Hf Hf O Hf Hf Hf O Hf O Hf O O W O O O O O O O O O W O O O W O W Lu O O O W O O O O W Lu", "tags": "10011010111001110001011000111001110010000001100101111000100010110011111012112111111111122212211122222221211122212221212122211111222121122221112211111111111111111111111111111", "positions_angstrom": [[6.671, 1.661, 12.457], [8.084, 5.656, 6.892], [2.458, 1.23, 8.088], [1.487, 0.981, 12.352], [4.113, 6.152, 10.221], [4.621, 7.228, 5.797], [2.491, 3.2, 10.112], [8.967, 0.831, 7.476], [3.952, 7.503, 12.494], [5.735, 8.178, 10.668], [2.903, 3.419, 11.664], [7.81, 8.662, 7.094], [7.625, 8.585, 8.727], [8.108, 6.526, 10.941], [3.172, 6.426, 11.511], [6.611, 9.214, 9.813], [8.011, 5.58, 8.521], [2.859, 3.557, 6.059], [8.404, 7.239, 6.565], [7.458, 6.672, 14.064], [5.014, 1.647, 7.535], [8.804, 7.399, 14.551], [0.042, 0.733, 13.091], [6.356, 9.006, 6.462], [0.539, 3.223, 8.257], [4.599, 8.04, 8.261], [5.926, 2.728, 11.462], [9.138, 4.443, 10.726], [6.539, 7.364, 12.971], [5.016, 5.669, 6.211], [3.93, 6.607, 8.687], [7.353, 10.191, 10.871], [1.241, 7.399, 9.509], [2.866, 4.977, 12.147], [9.648, 1.973, 6.528], [4.716, 5.544, 7.789], [1.203, 0.75, 10.73], [10.43, 6.488, 9.245], [6.643, 5.344, 6.127], [5.637, 10.237, 9.05], [2.336, 6.854, 8.445], [2.965, 3.714, 7.671], [6.07, 1.26, 8.682], [6.626, 4.173, 11.535], [5.407, 8.211, 12.242], [10.417, 3.417, 6.738], [4.815, 8.59, 6.731], [9.774, 9.833, 12.804], [9.85, 0.458, 8.771], [9.826, 9.56, 11.196], [8.229, 10.055, 13.28], [1.89, 2.541, 12.551], [1.819, 7.155, 11.013], [3.967, 4.629, 5.464], [7.546, 1.38, 8.035], [0.984, 8.976, 9.336], [6.962, 0.066, 12.397], [3.644, 0.997, 6.946], [3.87, 9.921, 6.516], [9.304, 4.615, 6.507], [4.401, 2.879, 11.94], [1.226, 3.705, 5.756], [9.036, 5.81, 9.762], [7.958, 5.062, 11.729], [8.76, 9.914, 6.689], [3.258, 1.998, 5.7], [0.182, 10.23, 9.972], [5.595, 9.738, 12.786], [5.96, 2.238, 9.938], [7.946, 5.279, 13.353], [10.66, 8.656, 13.554], [2.073, 2.758, 8.623], [3.612, 7.302, 20.104], [3.728, 8.801, 23.844], [9.012, 3.504, 20.28], [10.752, 4.71, 20.054], [1.976, 7.687, 24.13], [1.942, 7.425, 22.042], [1.923, 10.118, 21.834], [3.436, 1.882, 19.88], [10.783, 7.493, 20.03], [7.226, 4.717, 19.929], [5.407, 2.163, 21.898], [0.623, 10.051, 19.619], [3.724, 0.715, 21.512], [3.742, 5.94, 21.588], [3.689, 9.776, 20.047], [10.727, -0.226, 25.232], [8.975, 3.872, 25.658], [5.474, 3.871, 25.666], [6.741, 10.065, 19.13], [8.978, 1.066, 25.607], [1.978, 9.126, 25.656], [5.45, 7.436, 21.948], [10.298, 5.389, 15.622], [8.954, 4.894, 21.784], [10.726, 8.802, 23.843], [8.975, 9.124, 25.658], [5.476, 6.314, 25.609], [3.728, 5.021, 25.234], [10.723, 1.024, 23.648], [3.728, -0.229, 25.235], [1.973, 6.316, 25.601], [9.0, 2.128, 21.998], [1.972, 1.067, 25.605], [10.737, 0.821, 21.473], [10.708, 6.069, 21.559], [3.914, 8.148, 15.667], [7.226, -0.228, 25.235], [3.729, 3.552, 23.844], [8.975, 2.436, 24.132], [5.619, 10.139, 21.566], [7.222, 3.553, 23.845], [3.728, 1.025, 23.652], [5.477, 9.123, 25.662], [1.901, 3.518, 20.386], [7.221, 6.275, 23.653], [0.057, 5.814, 12.773], [7.224, 8.803, 23.842], [1.987, 2.152, 21.978], [10.726, 6.274, 23.648], [8.975, 7.687, 24.132], [7.225, 5.021, 25.236], [2.03, 8.644, 20.446], [5.567, 4.934, 21.825], [9.04, 8.54, 19.974], [7.268, 7.604, 20.095], [5.352, 8.552, 20.212], [1.979, 3.874, 25.658], [3.728, 6.275, 23.651], [5.48, 1.066, 25.611], [7.297, 2.195, 20.06], [8.978, 6.313, 25.602], [5.601, 3.52, 20.309], [7.264, 6.092, 21.522], [10.727, 3.55, 23.843], [5.476, 7.685, 24.133], [1.978, 2.436, 24.131], [10.727, 5.022, 25.231], [9.324, 3.696, 18.151], [7.24, 0.859, 21.51], [9.304, 9.214, 18.073], [5.475, 2.435, 24.135], [7.225, 1.027, 23.651], [4.51, 0.299, 17.6], [10.732, 10.321, 17.647], [4.698, 5.587, 16.726], [6.546, 6.644, 15.383], [1.773, 7.0, 14.552], [3.747, 4.454, 20.201], [8.913, 10.173, 21.157], [5.284, 7.854, 18.193], [5.044, 3.019, 18.35], [2.17, 3.455, 18.227], [2.521, 10.464, 13.021], [5.199, 7.288, 16.51], [0.959, 9.427, 16.257], [6.777, 1.525, 16.687], [10.701, 2.195, 20.075], [3.245, 2.095, 17.891], [6.386, 9.148, 16.265], [9.026, 4.95, 16.945], [5.621, 3.524, 16.46], [1.971, 0.805, 17.777], [1.945, 4.921, 21.88], [3.762, 2.476, 16.2], [6.229, 0.006, 17.417], [9.873, 1.156, 17.052], [9.022, 7.439, 21.946], [8.642, 6.387, 17.8], [7.568, 4.375, 16.117], [10.555, 6.69, 14.218], [2.223, 9.084, 14.553]]}, "run_times": ["melt and quench of 2 cells with the learned potential PET-MAD, 64 runs (173 atoms): 2,756 to 6,761 s each on 4 vCPUs (AMD EPYC, Intel Xeon).", "r²SCAN relaxation, 127 runs (173 atoms): 136 to 1,190 s each on 16 vCPUs (AMD EPYC, Intel Xeon).", "HSE06 single point, 4 runs (173 atoms): 491 to 932 s each on 16 vCPUs (AMD EPYC, Intel Xeon)."]}